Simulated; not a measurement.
{"formula": "Tl2AlF5", "space_group": "Cmcm", "property": "elastic stiffness", "method": {"name": "r²SCAN, from the stresses under small strains with the atoms relaxed, at 0 K", "program": "dft", "known_error": "In our tests of r²SCAN on semiconductors and insulators without moments, the bulk modulus was typically 6% from the measured one (167 crystals), and the shear modulus 4%, mostly too high (57)."}, "notes": ["The values leave out spin–orbit coupling.", "The remaining notes are on the crystal's structure and ground state.", "Without spin–orbit coupling, the gap in r²SCAN of a halide of Tl or Pb is typically about 10% too narrow.", "With spin–orbit coupling a gap in r²SCAN is usually too narrow, so it needn't be nearer the real one than the gap without."], "caution": "Some of these results are doubtful; see the notes after them.", "structure": {"cell": {"a": 8.831, "b": 8.832, "c": 7.456}, "sites": [["Tl", "8g", 0.2494, 0.2521, 0.25], ["Al", "4a", 0, 0, 0], ["F", "4c", 0, 0.0043, 0.25], ["F", "8e", 0.203, 0, 0], ["F", "8f", 0, 0.203, 0.5049]], "relaxed_in": "r²SCAN", "starting_structure": "a calculated one from the Materials Project"}, "values": {"bulk_modulus_GPa": null, "shear_modulus_GPa": null, "young_modulus_GPa": null, "poisson_ratio": null, "elastically_stable": null, "elastic_constants_GPa": null, "density_g_per_cm3": 6.06}, "ground_state": {"method": "r²SCAN", "program": "dft", "energy_above_hull_meV_per_atom": 12, "magnetic_order": "none"}, "notes_on_the_results": {"notes": ["A strain of about 1% moves atoms by up to 0.17 Å, too far for the stresses to be taken as linear in it, so there are no reliable elastic constants. The crystal is very soft along that motion, or unstable. Atoms of the site F1, counting that element's sites in the structure's order, move furthest, one of them roughly along [110], under the strain ε₃ = −1%, ε₆ = +1.5% (x along a and y in the plane of a and b).", "A linear fit to the stresses all the same gives, in GPa, C₁₁ = 37.1, C₁₂ = 23.1, C₁₃ = 28.0, C₂₂ = 39.3, C₂₃ = 27.0, C₃₃ = 87.9, C₄₄ = 14.2, C₅₅ = 14.2, C₆₆ = 15.2 (atoms relaxed under strains of about 1%, x along a and y in the plane of a and b). Hill's mean of those gives a bulk modulus of 33.0 GPa and a shear modulus of 13.6 GPa. These numbers may be far off, and don't count as results.", "The remaining notes are on the crystal's structure and ground state.", "The crystal's structure is within 0.1 Å of space group P4/mmm."]}, "run_times": {"this_property": ["r²SCAN relaxation in a fixed cell for the elastic constants, 6 runs (16 atoms, 72 k-points): from 12 s (3 steps) to 21 s (7 steps) on 16 vCPUs (AMD EPYC), summing to 97 s."]}}